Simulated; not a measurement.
{"formula": "CuSO4·H2O", "space_group": "P-1", "property": "relaxed structure and formation energy", "method": {"name": "r²SCAN", "program": "dft", "known_error": "On oxides and halides in our tests, it missed measured formation enthalpies by 0.07 eV per atom and volumes by 1% on average. Its competing phases and elements may have used any of our builds. Put on one zero, their energies agreed within 0.13 meV per atom in nine of ten, but about one magnetic run in fifty ended in another state."}, "notes": ["The hull is built from a list of measured and predicted phases of these elements, in the same method. Most of those were relaxed by a learned potential and then loosely by DFT, which in a few left the potential's cell as it was.", "In our tests the cohesive energies of 22 transition metals missed by 0.4 eV per atom on average, and a compound carries its elements' errors in proportion.", "The formation energy leaves out zero-point energy, which matters with so much hydrogen.", "A label such as Cu1 counts that element's sites, in the structure's order.", "The formation energy is relative to fcc Cu, H₂ molecules, orthorhombic S₈ and O₂ molecules.", "Our list of phases has no other structure of this formula, so none was compared.", "Its gap is called direct or indirect in the zone of the magnetic cell, which is twice as large as the crystal's primitive cell and folds its bands.", "r²SCAN can choose the wrong magnetic order, or give one to a crystal that really has none."], "caution": "Some of these results are doubtful; see the notes after them.", "structure": {"cell": {"a": 5.002, "b": 5.213, "c": 7.647, "alpha": 110.36, "beta": 107.89, "gamma": 87.95}, "sites": [["Cu", "1a", 0, 0, 0], ["Cu", "1h", 0.5, 0.5, 0.5], ["H", "2i", 0.006, 0.451, 0.6746], ["H", "2i", 0.1915, 0.58, 0.2111], ["S", "2i", 0.3879, 0.0796, 0.7611], ["O", "2i", 0.1493, 0.4635, 0.2787], ["O", "2i", 0.254, 0.1778, 0.918], ["O", "2i", 0.2792, 0.211, 0.6156], ["O", "2i", 0.301, 0.8394, 0.1487], ["O", "2i", 0.338, 0.7768, 0.6746]], "relaxed_in": "r²SCAN", "before_relaxation": {"source": "a measured one from the Crystallography Open Database", "space_group": "P-1", "cell": {"a": 5.028, "b": 5.15, "c": 7.561, "alpha": 108.59, "beta": 108.38, "gamma": 91.36}, "sites": [["Cu", "1a", 0, 0, 0], ["Cu", "1h", 0.5, 0.5, 0.5], ["H", "2i", 0.045, 0.57, 0.71], ["H", "2i", 0.21, 0.58, 0.23], ["S", "2i", 0.3916, 0.0745, 0.7526], ["O", "2i", 0.1374, 0.4397, 0.2702], ["O", "2i", 0.2528, 0.171, 0.9026], ["O", "2i", 0.2937, 0.1969, 0.5993], ["O", "2i", 0.2957, 0.8365, 0.1483], ["O", "2i", 0.3361, 0.7703, 0.6711]]}}, "values": {"formation_energy_eV_per_atom": -1.187, "energy_above_hull_meV_per_atom": 0, "cohesive_energy_eV_per_atom": 4.05, "band_gap_eV": 1.6, "gap_is_direct": false, "least_direct_gap_eV": 1.62, "density_g_per_cm3": 3.33, "volume_Å3_per_atom": 9.85, "magnetic_order": "antiferromagnetic", "kind_of_order_is_decided_in_this_method": true, "net_moment_μB_per_formula_unit": 0.0, "dimensions_of_bonding": 3, "is_polar": false, "nearest_neighbours_Å": {"H–O": 0.98, "S–O": 1.46, "Cu–O": 1.94}, "neighbours": {"Cu1": "6 O (2 at 1.94, 2 at 1.96 and 2 at 2.55 Å)", "Cu2": "6 O (2 at 1.94, 2 at 1.99 and 2 at 2.43 Å) [CuO₆ octahedron, uneven bonds, angles 80 to 100°]", "H1": "1 O at 0.98 Å, facing 1 O at 1.87 Å (O–H···O 163°)", "H2": "1 O at 0.99 Å, facing 1 O at 1.74 Å (O–H···O 166°)", "S": "4 O (1 at 1.46, 2 at 1.48 and 1 at 1.50 Å)", "O1": "2 H at 0.98 and 0.99 Å (104° apart) and 2 Cu at 1.99 and 2.55 Å (Cu–O–Cu 119°)", "O2, O4 and O5": "1 S at 1.48 to 1.50 Å and 1 Cu at 1.94 to 1.96 Å (S–O–Cu 131 to 134°)", "O3": "1 S at 1.46 Å and 1 Cu at 2.43 Å (S–O–Cu 133°)"}, "shortest_distances_of_other_pairs_Å": {"Cu–Cu": 3.91}, "lowest_mixture_of_other_formulas": [{"formula": "CuSO4·3H2O", "space_group": "Cc", "share_of_atoms": 0.556, "formation_energy_eV_per_atom": -1.135, "structure_is_from": "the Materials Project"}, {"formula": "CuSO4", "space_group": "Pnma", "share_of_atoms": 0.444, "formation_energy_eV_per_atom": -1.219, "structure_is_from": "the Materials Project"}], "energy_above_that_mixture_meV_per_atom": -15}, "measured": ["Measured at 100 K: a = 5.028 Å, b = 5.150 Å, c = 7.561 Å, α = 108.59°, β = 108.38° and γ = 91.36° (Ibrahim and Boeré, New Journal of Chemistry, 2022; COD 7061268). The relaxed volume is 1.7% larger. In the measured cell, the relaxed fractional coordinates put every atom but H within 0.17 Å of its measured place, and every H within 0.59 Å. A measured place of H is often rough, above all where it was found with X-rays, which hardly see H and put it too near the atom that it is bonded to.", "Measured: formation enthalpy -1085.8 kJ/mol for CuSO4(H2O).", "Measured: formation enthalpy -1083 kJ/mol for CuSO4(H2O) (298 K).", "Measured: volume 9.69 Å³/atom (100 K, diffraction)."], "notes_on_the_results": {"notes": ["DFT reaches this structure both by itself and after a learned potential has taken the relaxation's first steps. No distortion of lower symmetry was looked for, except any that an order of spins or orbitals brings, so the crystal may be unstable against one.", "Through its 6 O, each Cu shares corners with 2 Cu (Cu–O–Cu 119°) and 4 S. Through its 4 O, S shares corners with 4 Cu.", "Without a U, the gap in r²SCAN of a compound with moments on an open d shell can be several times too narrow."]}, "run_times": {"relaxation_and_ground_state": ["r²SCAN single point, 20 runs (spin-polarised): from 6 s (18 atoms, 72 k-points) to 14 s (36 atoms, 36 k-points, light settings) on 16 vCPUs (AMD EPYC), summing to 3.1 min.", "r²SCAN single point (18 atoms, 72 k-points, light settings): 11 s on 4 vCPUs (AMD EPYC).", "r²SCAN relaxation, 7 runs (spin-polarised): from 14 s (18 atoms, 48 k-points, 7 steps) to 82 s (36 atoms, 120 k-points, 6 steps) on 16 vCPUs, summing to 3.5 min.", "r²SCAN single point with band energies, 2 runs (36 atoms, 120 k-points, spin-polarised): 53 s (bands at 44 k-points) and 57 s (bands at 115 k-points) on 16 vCPUs (AMD EPYC).", "Together these used 2.3 vCPU-hours."]}}